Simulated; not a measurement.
{"material": "amorphous Ca₃₈B₃₇Si₂₅ oxide", "nominal_atomic_percent": {"B": 15.2, "Ca": 15.61, "O": 58.93, "Si": 10.27}, "how_its_cells_were_made": "The learned potential PET-MAD-S 1.6 cooled 6 melts of about 99 atoms (starting temperature 3600 to 4300 K) at 100 to 120 K/ps, with its pressure corrected to DFT's, to 45% of their starting temperature, and then to 300 K in a few ps. VASP, in r²SCAN+rVV10 without spin, then relaxed each glass's atoms and volume at 0 K. Springs kept the hot anions from pairing. So fast a quench leaves more disorder than a real glass has, and the composition may really crystallise or unmix.", "caution": "Some of these results are doubtful; see the notes after them.", "cell": "Number 1 of 6. One cell's values scatter about the glass's.", "atoms_in_the_cell": {"B": 16, "Ca": 16, "O": 60, "Si": 10}, "structure": {"method": "A learned potential's quench, last relaxed in r²SCAN+rVV10 by our DFT code.", "cubic_cell_side_angstrom": 10.902, "positions_angstrom": {"B": [[1.11, 4.66, 2.4], [0.85, 0.6, 2.71], [7.11, 3.17, 1.66], [1.15, 1.8, 5.35], [1.62, 6.68, 10.58], [8.48, 4.51, 6.23], [2.44, 6.29, 8.18], [6.41, 7.88, 1.3], [10.53, 6.4, 1.23], [1.24, 4.12, 8.4], [6.45, 4.16, 3.92], [5.55, 4.16, 10.82], [2.52, 3.44, 4.04], [3.07, 1.23, 9.93], [10.74, 8.72, 7.48], [2.47, 7.73, 3.39]], "Ca": [[0.06, 0.88, 7.82], [4.48, 5.27, 2.44], [5.52, 10.18, 10.17], [2.61, 9.32, 8.55], [4.43, 6.25, 5.66], [3.53, 10.25, 4.01], [3.99, 1.95, 1.62], [8.74, 6.23, 3.63], [0.26, 4.44, 5.72], [9.14, 9.49, 2.03], [8.88, 1.86, 4.15], [7.29, 8.94, 4.58], [3.4, 1.8, 7.0], [5.41, 7.08, 9.2], [7.7, 4.43, 9.15], [8.99, 7.83, 10.11]], "O": [[8.54, 2.8, 1.75], [4.48, 3.96, 0.69], [0.02, 5.48, 2.2], [3.08, 6.62, 3.78], [9.7, 7.85, 7.82], [3.71, 8.89, 10.59], [1.86, 6.97, 9.26], [10.52, 0.36, 2.61], [9.26, 5.3, 7.12], [6.78, 8.2, 0.02], [7.31, 4.09, 6.86], [1.42, 4.26, 3.67], [2.45, 0.73, 8.84], [5.93, 5.3, 4.41], [0.35, 9.54, 8.4], [4.2, 10.83, 6.1], [2.27, 2.74, 5.21], [9.62, 8.63, 4.04], [3.67, 3.4, 3.4], [2.1, 0.79, 2.82], [10.74, 6.44, 4.86], [6.87, 4.28, 2.61], [0.65, 3.13, 7.76], [2.64, 6.68, 0.6], [4.65, 3.74, 6.55], [1.76, 5.2, 7.64], [4.36, 1.09, 10.27], [7.19, 0.18, 0.64], [6.29, 1.76, 7.12], [1.43, 8.42, 3.96], [6.8, 10.19, 6.52], [1.45, 4.23, 9.76], [0.32, 6.64, 0.05], [5.08, 10.74, 2.33], [7.43, 0.14, 8.94], [7.92, 7.14, 5.79], [0.01, 2.64, 0.68], [8.91, 1.84, 10.18], [9.32, 10.04, 10.61], [0.36, 8.7, 6.22], [7.65, 0.01, 3.26], [2.32, 1.98, 10.88], [6.52, 2.97, 4.68], [8.85, 0.99, 6.78], [5.07, 7.28, 1.35], [7.09, 8.05, 2.44], [4.95, 9.23, 8.13], [6.28, 2.07, 2.12], [9.34, 4.47, 10.58], [6.79, 3.57, 0.29], [3.53, 6.83, 7.66], [3.0, 8.56, 2.34], [8.89, 4.21, 5.01], [10.88, 2.21, 4.88], [9.46, 7.16, 1.45], [1.47, 0.73, 6.09], [7.58, 6.73, 8.5], [5.6, 4.96, 9.72], [5.11, 8.51, 5.44], [1.88, 4.19, 1.39]], "Si": [[8.32, 0.33, 10.34], [6.08, 3.16, 6.27], [8.55, 6.83, 7.21], [1.39, 3.27, 0.15], [3.62, 7.95, 0.96], [7.43, 0.59, 7.32], [0.02, 8.01, 4.77], [9.38, 3.04, 0.36], [5.2, 9.66, 6.59], [6.55, 0.47, 2.18]]}}, "density": {"method": "The volume that VASP's r²SCAN+rVV10 gave after the learned potential's quench.", "known_error": "It was 4% from the measured density (root mean square) in 45 oxide glasses and dense films.", "g_per_cm3": 2.63}, "thermal_conductivity": {"method": "Calculated by the harmonic theory of Allen and Feldman, in r²SCAN+rVV10 without spin, by our plane-wave PAW DFT code. That relaxed the cell's atoms again at its volume, to 0.003 eV/Å, and found its force constants by perturbation theory, at 500 eV and Γ. They were interpolated to 4×4×4 wavevectors, with the long-ranged forces of the Born charges. A mode's diffusivity sums its couplings to the others by the heat flux, and we gave that sum's delta function a Gaussian's standard deviation of 1.3 meV, which is four spacings of the lower half of the modes. The modes have Bose–Einstein statistics, and the structure is frozen at every temperature. Anharmonicity, the long free paths of sound waves, any electrons' heat and a film's interfaces are left out.", "known_error": "It usually reads low, and it failed its check on films. For about 55 bulk oxide glasses at room temperature, it gave a median 0.8 of the measured value, and 0.65 to 1.1 for eight in ten. About a quarter of those were measured as diffusivities, which we multiplied by our own heat capacities. For 19 oxide and nitride films the median was 0.8 too, but that range was 0.5 to 1.6, and it predicted the changes between one laboratory's films no better than assuming none. In–Zn and In–Ga–Zn oxides read 0.45 to 0.75, and no oxide of Hf or Zr could be checked. Other temperatures are nearly unchecked, and the cold values can be much lower still, as Si₃N₄'s was at 100 K.", "cautions": ["Some of these results are doubtful; see the notes after them."], "at_300_k_w_per_m_k": 0.771, "along_x_y_and_z_at_300_k_w_per_m_k": [0.751, 0.702, 0.86], "by_temperature_w_per_m_k": {"100 K": 0.468, "150 K": 0.604, "200 K": 0.684, "250 K": 0.736, "300 K": 0.771, "400 K": 0.818, "500 K": 0.847, "600 K": 0.867}, "notes_on_the_results": {"cautions": ["In this cell, some interpolated modes away from Γ are imaginary, and are left out."]}}, "dielectric_response": {"method": "Perturbation theory in r²SCAN+rVV10 by our DFT code, on a shifted 2×2×2 mesh, with the ions' part from the harmonic modes at Γ. One soft mode can dominate that part in a cell.", "known_error": "These weren't themselves checked against measurements. In 356 oxide cells both constants were a median 2% above those of a method in VASP, whose static constant erred by about 25% against measured oxides. That one was 1.6 to 1.8 times too high for five of nine films with much La or Zr, and only 0.4 to 0.6 of the four highest measured constants, those of Nb₂O₅, SrTa₂O₆, LaLuO₃ and a bismuth borate.", "electronic_dielectric_constant": 2.62, "static_dielectric_constant": 7.68, "mean_born_charges_e": {"B": 2.13, "Ca": 2.37, "O": -1.72, "Si": 3.12}}, "notes_on_the_results": {"caution": ["In this cell, as last relaxed in r²SCAN+rVV10 by our DFT code, boron has only two neighbours within 2 Å at 1 of 16 sites. The learned potential's fast quench often leaves such atoms, which a real glass needn't have. In r²SCAN+rVV10, cells with them typically have a harmonic mode at 1,800 to 2,100 cm⁻¹, which cells without them lack."]}, "run_times": ["r²SCAN+rVV10 relaxation, perturbation theory with a field and Allen–Feldman sums in our DFT code (102 atoms): 506 s on 16 vCPUs (AMD EPYC)."]}